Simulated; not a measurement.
{"formula": "Sc8Sb", "space_group": "I4/mmm", "property": "plasma frequency and Fermi velocity", "method": {"name": "r²SCAN", "program": "The DFT code and BoltzTraP2 26.3.1", "known_error": "In our tests on 28 metals, its plasma frequencies missed the measured ones by 13% in the median and were mostly too high, most of all in the magnets Fe and FeSn, at 1.7 and 2.6 times the measured."}, "notes": ["BoltzTraP2 interpolated the bands from 357 irreducible k-points. The sums over the Fermi surface are at 300 K, without spin–orbit coupling. The plasma frequency is Drude's, unscreened. All electrons are taken to have one mean free path λ, which isn't calculated. Correlations that make electrons heavier are left out.", "These are the figures of the magnetic order that is given, and can change much with that order."], "caution": "The crystal's structure or ground state is in some doubt; see the notes after the results.", "structure": {"cell": {"a": 9.873, "c": 4.437}, "sites": [["Sc", "8h", 0.3394, 0.3394, 0], ["Sc", "8i", 0.3298, 0, 0], ["Sb", "2a", 0, 0, 0]], "relaxed_in": "r²SCAN", "starting_structure": "a calculated one from the Alexandria database"}, "values": {"plasma_frequency_eV": 1.87, "rms_fermi_velocity_1e5_m_per_s": 1.67, "resistivity_times_mean_free_path_1e-16_ohm_m2": 25.3, "lowest_plasma_frequency_eV": 1.75, "highest_plasma_frequency_eV": 2.09, "resistivity_times_mean_free_path_along_best_axis_1e-16_ohm_m2": 20.1, "resistivity_times_mean_free_path_along_worst_axis_1e-16_ohm_m2": 29.2}, "ground_state": {"method": "r²SCAN", "program": "dft", "energy_above_hull_meV_per_atom": 96, "magnetic_order": "antiferromagnetic", "kind_of_order_is_decided_in_this_method": false}, "notes_on_the_results": {"notes": ["The plasma frequency is 1.75 eV in the ab plane and 2.09 along c, with a root mean square of 1.87. On their own k-mesh, these sums have 1.16 states per eV and atom at the Fermi level.", "The resistivity times λ is 29.2 × 10⁻¹⁶ Ω m² in the ab plane and 20.1 along c, with a harmonic mean of 25.3.", "The remaining notes are on the crystal's structure and ground state.", "The magnetic order is undecided, since the lowest states are too close to rank with confidence. DFT often gives a metal weak moments that the real one lacks, so this one's may not be real."]}, "run_times": {"this_property": ["r²SCAN single point with band energies, 7 runs (18 atoms, 324 k-points, spin-polarised): from 45 s (bands at 33 k-points) to 2.9 min (bands at 320 k-points) on 16 vCPUs (AMD EPYC), summing to 11 min.", "BoltzTraP2, band interpolation and Boltzmann transport, 4 runs (18 atoms): from 5 s (32 bands, 33 irreducible k-points) to 8 s (32 bands, 357 irreducible k-points) on 4 vCPUs (AMD EPYC), summing to 24 s.", "Together these used 3.0 vCPU-hours."]}}